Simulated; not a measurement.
{"what": "The passage of one Ca atom through monolayer InSe with one Se vacancy in the upper face.", "series": ["Metals through monolayer InSe with one Se vacancy in the upper face (the metal changes)", "Ca through openings in monolayer InSe (the opening changes)", "Ca through sheets with one chalcogen vacancy in the upper face (the sheet changes)"], "method": "Plane-wave PAW DFT in our DFT code, with a smooth cutoff about 450 eV, Gaussian smearing of 0.01 eV, a dipole correction and a search for lower electronic states at each minimum and top. Structures, and every value that names no other method, are from r²SCAN+rVV10 on Γ alone, at its own lattice constant. The values of HSE06+rVV10, rev-vdW-DF2, RPBE are single points at those structures, and not their own minima or saddles. HSE06's rVV10 has our DFT code's own fitted damping. RPBE has no dispersion. Each value under energies includes the change that r²SCAN+rVV10 gave on a Γ-centred 3×3 k-mesh. The periodic cell is neutral, with one guest, and the sheet free-standing, with no substrate, metal film or field. Energies are static, with no zero-point or thermal terms, and with collinear spin and no spin–orbit coupling.", "search": "The learned potential PET-MAD-S 1.6 proposed the structures: it dropped the atom on up to ten spots of each face (or of one, where they're alike) and put it at 16 random places in the sheet, all within 2.9 Å of the defect's middle, and relaxed 10 ways through, of which 2 had their minima relaxed in DFT. The minima and tops given here were then relaxed in r²SCAN+rVV10, with every atom free and the cell fixed, the tops by a climbing elastic band. The atom was also dropped into the widest channel in r²SCAN+rVV10 itself. The path is the lowest over all those hops, which may be joined through copies by symmetry. Hops that looked far lower than the highest weren't climbed. No path was tried on which the atom stays behind in place of one of the sheet's, so a lower route may exist. The landings and the path were chosen on the coarser k-mesh. In choosing the deepest minimum, one more within 0.15 eV of the lowest was also compared on the finer one.", "lab_check": "The barriers are unchecked, as we found no measured one for a metal's passage through a known opening. Against related measurements, mostly on supported sheets or bulk crystals, r²SCAN+rVV10 missed two of our marks. Taking a top under the free atom's energy plus 0.3 eV as passable, it gave 4 of 5 reported outcomes (3 of them inferred with DFT's help), but not the only one that was blocked, Au at bilayer silica. For K on graphene it gave a binding 46% (0.46 eV) stronger, and a height just over 7% lower, than those on graphite, against marks of 25% and 7%. It met our marks on 6 bond lengths in graphene's holes (1.2% off on average; 4 are EXAFS fits of N-doped carbon powders) and on adatoms' sites and magnetism (5 of 6 right, but not Co's site).", "known_errors": "The search can miss a lower path or minimum. A second one, with other random starts and twice the effort, moved 5 of 58 random cases' barriers by over 0.1 eV: one down by 0.4 eV (53%), and four up by 8 to 14%. Another learned potential led DFT to a barrier over 0.1 eV lower in 2 of 27 (by 4 to 5%), and to such a deeper minimum in 1 of 28 (by 7% of its binding). Cells about twice as large moved 10 barriers by 0.05 eV on average (1.5% of their mean, but 45% of the smallest), and their binding energies by up to 7%, though the cases that depend most on the k-mesh weren't among them. In 4 cases VASP, on the same structures, differed by up to 0.02 eV in the barrier (at most 8%) and up to 0.13 eV in the binding energy (29% of that one).", "definitions": "A minimum counts if the guest has pulled none of the sheet's atoms from its place and lies within 3.7 Å of the defect's axis, or else only where no other was found. A landing is the lowest such one that an atom dropped from that side relaxed into, which can lie within the sheet, or at which the proposed paths stopped at over 3.2 Å from the middle on that side, if the way from there has the same top. A barrier is the path's top over that landing, so it leaves out the energy to get away again afterwards. The binding energy is the free atom's and the empty sheet's, less that of the deepest minimum that counts, which needn't lie on the path. A height is over the sheet's middle plane, as that lies about the atom. The solid metal is fcc Ca. An atom is out of its place if it has lost over half of its bonds or, except at a landing, if the guest has taken its site. Such exchanges weren't searched for, and can lie much deeper.", "empty_sheet": {"cell": "In32Se31", "unstrained_lattice_constant_A": 4.007, "faces_are_alike": false, "widest_straight_channel_radius_to_the_nuclei_A": 2.16, "cell_moment_muB": {"r²SCAN+rVV10": 0.0, "HSE06+rVV10": 0.0, "rev-vdW-DF2": 0.0, "RPBE": 0.0}, "highest_filled_and_lowest_empty_level_from_the_upper_vacuum_eV": {"r²SCAN+rVV10": [-5.92, -4.2], "HSE06+rVV10": [-6.11, -4.07]}, "about": "This is the lowest form that was found from starts near the plain cut. One whose atoms have hopped to other sites could be lower.", "largest_move_as_the_opening_relaxed_A": 0.35}, "free_atom_moment_muB": {"r²SCAN+rVV10": 0.0, "HSE06+rVV10": 0.0, "rev-vdW-DF2": 0.0, "RPBE": 0.0}, "outcome": "On the way from below the atom meets a trap, out of which it has to climb about 1.8 eV in r²SCAN+rVV10, more than the barrier from that side. In r²SCAN+rVV10 the opening holds the atom 1.9 eV more tightly than the perfect sheet does, so getting away costs more than passing.", "energies": {"barrier_from_above_eV": {"r²SCAN+rVV10": 1.24, "HSE06+rVV10": 1.24, "rev-vdW-DF2": 1.11, "RPBE": 1.35}, "barrier_from_below_eV": {"r²SCAN+rVV10": 1.61, "HSE06+rVV10": 1.55, "rev-vdW-DF2": 1.63, "RPBE": 1.82}, "binding_energy_eV": {"r²SCAN+rVV10": 3.31, "HSE06+rVV10": 2.98, "rev-vdW-DF2": 2.97, "RPBE": 2.44}, "top_over_the_free_atom_eV": {"r²SCAN+rVV10": -1.71, "HSE06+rVV10": -1.43, "rev-vdW-DF2": -1.34, "RPBE": -0.63}, "deepest_minimum_over_the_solid_metal_eV": {"r²SCAN+rVV10": -1.08}, "top_over_the_solid_metal_eV": {"r²SCAN+rVV10": 0.53}, "deepest_minimum_over_an_adatom_on_the_perfect_sheet_eV": {"r²SCAN+rVV10": -1.9, "HSE06+rVV10": -1.85, "rev-vdW-DF2": -1.33, "RPBE": -1.5}, "top_over_an_adatom_on_the_perfect_sheet_eV": {"r²SCAN+rVV10": -0.29, "HSE06+rVV10": -0.31, "rev-vdW-DF2": 0.31, "RPBE": 0.32}}, "agreement": {"barrier_from_above": "The 4 functionals span 0.24 eV (19% of r²SCAN+rVV10's value), and agree on the sign.", "binding_energy": "The 4 functionals span 0.87 eV (26% of r²SCAN+rVV10's value), and agree on the sign.", "top_over_the_free_atom": "The 4 functionals span 1.08 eV (63% of r²SCAN+rVV10's value), and agree on the sign."}, "rates": {"about": "log₁₀ of the passages a second of an atom at the upper landing, by Arrhenius's law with an assumed, and not calculated, attempt frequency of 10¹³ per second. It leaves out getting away on the far side, and the atom's leaving by easier ways.", "at_100_C": {"r²SCAN+rVV10": -3.7, "HSE06+rVV10": -3.7, "rev-vdW-DF2": -2.0, "RPBE": -5.2, "spread_in_decades": 3.2}, "at_400_C": {"r²SCAN+rVV10": 3.7, "HSE06+rVV10": 3.7, "rev-vdW-DF2": 4.7, "RPBE": 2.9, "spread_in_decades": 1.8}}, "landing_from_above": {"height_A": 3.84, "nearest_neighbours_A": {"Se": [2.66, 2.76], "In": [3.21, 3.36]}, "guest_hirshfeld_moment_muB": 0.0, "guest_bader_charge_e": 1.45, "sheet_bonds_opened": ["In–Se from 2.68 to 3.83 Å"], "sheet_bonds_made": ["In–In from 3.40 to 2.82 Å"], "largest_move_of_a_sheet_atom_A": 0.81, "cell_moment_muB": {"r²SCAN+rVV10": 0.0, "HSE06+rVV10": 0.0, "rev-vdW-DF2": 0.0, "RPBE": 0.0}, "highest_filled_and_lowest_empty_level_from_the_upper_vacuum_eV": {"r²SCAN+rVV10": [-4.5, -3.39], "HSE06+rVV10": [-4.69, -3.36]}}, "landing_from_below": {"height_A": -4.17, "nearest_neighbours_A": {"Se": [2.72, 2.75, 2.75]}, "guest_hirshfeld_moment_muB": 0.0, "guest_bader_charge_e": 1.49, "largest_move_of_a_sheet_atom_A": 0.59, "cell_moment_muB": {"r²SCAN+rVV10": 0.0, "HSE06+rVV10": 0.0, "rev-vdW-DF2": 0.0, "RPBE": 0.0}, "highest_filled_and_lowest_empty_level_from_the_upper_vacuum_eV": {"r²SCAN+rVV10": [-5.06, -4.18], "HSE06+rVV10": [-5.21, -4.14]}}, "top_of_the_path": {"height_A": 1.16, "nearest_neighbours_A": {"Se": [2.78, 3.03], "In": [2.96, 2.96, 3.05, 3.18]}, "guest_hirshfeld_moment_muB": 0.0, "guest_bader_charge_e": 1.38, "sheet_bonds_opened": ["In–Se from 2.68 to 4.44 Å"], "largest_move_of_a_sheet_atom_A": 1.64, "cell_moment_muB": {"r²SCAN+rVV10": 0.0, "HSE06+rVV10": 0.0, "rev-vdW-DF2": 0.0, "RPBE": 0.0}, "highest_filled_and_lowest_empty_level_from_the_upper_vacuum_eV": {"r²SCAN+rVV10": [-5.33, -4.46], "HSE06+rVV10": [-5.47, -4.37]}, "energy_of_bending_the_sheet_alone_eV": 2.93}, "lower_minimum_with_an_atom_of_the_sheet_out_of_its_place": {"under_the_deepest_that_counts_eV": 0.3, "height_A": -2.47, "from_the_axis_A": 2.22, "nearest_neighbours_A": {"Se": [2.74, 2.75, 2.75], "In": [3.28]}, "sheet_bonds_opened": ["In–Se from 2.65 to 4.69 Å", "In–In from 2.83 to 3.50 Å", "In–Se from 2.65 to 4.45 Å", "In–Se from 2.65 to 4.44 Å"], "sheet_bonds_made": ["In–Se from 4.64 to 2.79 Å", "In–Se from 4.64 to 2.79 Å"]}, "path": {"about": "From above to below, in r²SCAN+rVV10, without the finer mesh. Energies count from the landing from above, and the images' include the smearing's entropy.", "steps": [{"minimum_eV": 0.0, "height_A": 3.84, "nearest_neighbours_A": {"Se": [2.66, 2.76], "In": [3.21, 3.36]}}, {"hop": "climbed", "top_eV": 0.1, "images_height_A": [3.84, 3.87, 3.72, 3.64, 3.58], "images_eV": [0.0, 0.05, 0.1, 0.08, 0.01], "images_cell_moment_muB": [0, 0, 0, 0, 0]}, {"minimum_eV": 0.01, "height_A": 3.58, "nearest_neighbours_A": {"Se": [2.81, 2.81], "In": [3.15, 3.15]}}, {"hop": "climbed", "top_eV": 1.2, "images_height_A": [3.58, 3.7, 3.79, 3.44, 2.87, 2.08, 1.16, 0.26, -0.04], "images_eV": [0.01, 0.22, 0.36, 0.46, 0.4, 0.7, 1.2, 0.6, 0.57], "images_cell_moment_muB": [0, 0, 0, 0, 0, 0, 0, 0, 0], "its_dips_relaxed": [{"minimum_eV": 0.38, "height_A": 2.63, "nearest_neighbours_A": {"Se": [2.73, 2.94], "In": [3.09]}}]}, {"minimum_eV": 0.57, "height_A": -0.04, "nearest_neighbours_A": {"In": [3.01, 3.02, 3.08, 3.09, 3.11, 3.13], "Se": [3.03, 3.15]}}, {"hop": "climbed", "top_eV": 1.14, "images_height_A": [-0.04, -0.34, -0.68, -1.66, -2.81, -4.03, -4.56, -4.52, -4.17], "images_eV": [0.57, 0.72, 1.14, 0.94, 0.32, 0.02, -0.2, 0.01, -0.35], "images_cell_moment_muB": [0, 0, 0, 0, 0, 0, 0, 0, 0], "its_dips_relaxed": [{"minimum_eV": -0.64, "height_A": -2.48, "nearest_neighbours_A": {"Se": [2.74, 2.75, 2.75], "In": [3.28]}}]}, {"minimum_eV": -0.35, "height_A": -4.17, "nearest_neighbours_A": {"Se": [2.72, 2.75, 2.75]}}], "crosses_this_far_from_the_axis_A": 2.2, "higher_paths_tops_eV": [1.45]}, "structures": {"about": "Cartesian positions in Å, from r²SCAN+rVV10, of the guest and of 24 of the sheet's atoms about its way.", "cell": [[16.03, 0.0, 0.0], [-8.015, 13.882, 0.0], [0.0, 0.0, 19.0]], "empty": ["In -1.70 0.98 1.35", "In -1.94 1.12 -1.46", "Se 0.00 0.00 -2.88", "Se -1.94 3.34 2.62", "Se -2.00 3.47 -2.66", "In 0.00 -1.97 1.35", "In 0.00 -2.24 -1.46", "Se 1.92 -3.35 2.62", "Se 2.01 -3.47 -2.66", "In 1.70 0.98 1.35", "In 1.94 1.12 -1.46", "Se 3.86 0.01 2.62", "Se 4.01 0.00 -2.66", "In 0.00 4.62 1.38", "In 0.00 4.64 -1.40", "Se 1.94 3.34 2.62", "Se 2.00 3.47 -2.66", "In -5.96 1.16 1.42", "Se -3.86 0.01 2.62", "Se -4.01 0.00 -2.66", "In -4.00 -2.31 1.38", "In -4.02 -2.32 -1.40", "Se -1.92 -3.35 2.62", "Se -2.01 -3.47 -2.66"], "landing_from_above": ["Ca -1.95 -0.98 3.84", "In -0.90 0.92 1.29", "In -1.80 1.09 -1.34", "Se 0.16 0.03 -2.82", "Se -1.88 3.14 2.64", "Se -1.96 3.42 -2.62", "In -0.24 -1.99 1.32", "In 0.07 -2.22 -1.47", "Se 1.79 -3.30 2.57", "Se 2.02 -3.51 -2.71", "In 1.88 1.35 1.19", "In 2.23 1.24 -1.59", "Se 3.79 0.07 2.57", "Se 4.16 -0.04 -2.90", "In 0.01 4.57 1.43", "In 0.05 4.59 -1.38", "Se 2.10 3.55 2.67", "Se 2.04 3.61 -2.83", "In -6.14 1.16 1.47", "Se -4.25 -0.11 2.83", "Se -3.94 0.01 -2.54", "In -4.22 -2.35 1.44", "In -4.01 -2.31 -1.34", "Se -2.14 -3.50 2.74", "Se -2.01 -3.42 -2.65"], "landing_from_below": ["Ca -1.97 -1.11 -4.02", "In -1.21 0.77 1.59", "In -1.80 1.17 -1.11", "Se 0.12 -0.06 -2.63", "Se -1.91 3.31 2.65", "Se -1.95 3.38 -2.60", "In -0.35 -2.02 1.63", "In 0.14 -2.44 -1.20", "Se 1.84 -3.35 2.58", "Se 2.02 -3.52 -2.80", "In 1.64 1.33 1.43", "In 2.28 1.31 -1.37", "Se 3.80 0.09 2.53", "Se 4.08 -0.01 -2.87", "In 0.00 4.63 1.43", "In 0.06 4.62 -1.38", "Se 2.07 3.62 2.71", "Se 2.00 3.55 -2.83", "In -5.93 1.11 1.51", "Se -3.85 0.03 2.66", "Se -3.94 -0.01 -2.44", "In -4.05 -2.33 1.61", "In -4.06 -2.40 -1.19", "Se -2.13 -3.62 2.84", "Se -2.04 -3.48 -2.63"], "top_of_the_path": ["Ca -1.89 -0.52 1.06", "In -0.88 2.24 0.67", "In -2.32 1.16 -1.61", "Se -0.09 -0.04 -2.62", "Se -2.00 3.53 2.73", "Se -2.00 3.55 -2.76", "In 0.57 -2.13 1.44", "In 0.08 -2.38 -1.38", "Se 2.19 -3.58 2.78", "Se 2.05 -3.51 -2.73", "In 1.67 0.81 1.42", "In 2.00 1.04 -1.35", "Se 3.93 -0.03 2.71", "Se 4.00 -0.07 -2.74", "In 0.10 4.81 1.64", "In -0.01 4.56 -1.29", "Se 2.01 3.32 2.67", "Se 1.99 3.42 -2.57", "In -6.01 1.14 1.34", "Se -4.12 -0.07 2.66", "Se -4.26 -0.11 -2.91", "In -4.28 -2.38 1.41", "In -4.11 -2.30 -1.44", "Se -1.88 -3.22 2.43", "Se -2.03 -3.46 -2.59"]}, "run_times": ["relaxation with r²SCAN+rVV10 in our DFT code (4 atoms): 9 s on 8 vCPUs (AMD EPYC).", "starting structures, relaxed by the learned potential PET-MAD-S 1.6 (63 atoms): 28 s on 4 vCPUs (AMD EPYC).", "r²SCAN+rVV10 relaxations in our DFT code, with searches for lower electronic states, 27 runs (63 to 64 atoms): 47 to 609 s each on 16 vCPUs (AMD EPYC, Intel Xeon).", "a search for resting places and paths, by the learned potential PET-MAD-S 1.6 (64 atoms): 703 s on 8 vCPUs (AMD EPYC).", "r²SCAN+rVV10 climbing elastic band in our DFT code, with a search for lower electronic states at its top, 6 runs (64 atoms): 307 to 1,244 s each on 16 vCPUs (AMD EPYC, Intel Xeon).", "single points in our DFT code, with searches for lower electronic states, by r²SCAN+rVV10, rev-vdW-DF2, RPBE, 6 runs (1 to 64 atoms): 50 to 776 s each on 16 vCPUs (AMD EPYC, AMD EPYC 9755, Intel Xeon).", "HSE06+rVV10 single point in our DFT code, started from r²SCAN+rVV10's, with searches for lower electronic states, 4 runs (1 to 64 atoms): 21 to 32 s each on one H100.", "single points in our DFT code, with searches for lower electronic states, by r²SCAN+rVV10 (63 atoms): 71 s on 16 vCPUs (AMD EPYC).", "HSE06+rVV10 single point in our DFT code, started from r²SCAN+rVV10's, with searches for lower electronic states (63 atoms): 25 s on one H200.", "r²SCAN+rVV10 relaxation of the solid metal in our DFT code (1 atoms): 23 s on 8 vCPUs (AMD EPYC)."]}